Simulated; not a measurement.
{"formula": "ZrV2O6", "space_group": "Cm", "property": "infrared spectrum", "method": {"name": "r²SCAN+U (U = 1 eV on V), from the harmonic vibrations at Γ and the Born charges, with those charges from Berry phases, and with the electronic permittivity in HSE06", "program": "dft", "known_error": "In our tests of r²SCAN on 200 measured infrared and Raman lines of 41 crystals, half of the frequencies were within 1.6% and nine in ten within 7%, soft ones worst, but no intensity was compared with a measurement; none of those tests was on a magnet."}, "notes": ["In our tests HSE06's electronic permittivity was 5% below the measured one in MnO, and 7 to 25% below PBEsol+U's in four oxides.", "By symmetry, the optical modes are 16A′ + 8A″, seen in both Raman and infrared spectra.", "Only a few kinds of bond are examined in naming a mode's motion, so it may also stretch others.", "The magnetic order has less symmetry than the atoms, and the modes are averaged over its domains, so any splitting that it causes is left out.", "The lines are at their harmonic, transverse frequencies. Stability away from Γ wasn't calculated. Intensities are areas, averaged over directions and for a mole of the formula as it's written. A relative one has the largest as 100. Brackets give the direction of the field that is absorbed. Only the main shares of the kinetic energy are given.", "The remaining notes are on the crystal's structure and ground state.", "r²SCAN+U can choose the wrong magnetic order, or give one to a crystal that really has none.", "A U can give moments to a compound with one d electron that really has none, as it does the metal SrVO₃, and VO₂, whose ions really pair."], "values": {"infrared_active_lines": 24, "strongest_line_cm-1": 584, "its_intensity_km_per_mol": 2303, "total_intensity_km_per_mol": 13808, "highest_polar_longitudinal_frequency_cm-1": 929, "lines": [{"frequency_cm-1": 95, "symmetry": "A′ (⊥ b)", "relative_intensity": 23, "raman_active": true, "kinetic_energy": "O 46%, Zr 44%"}, {"frequency_cm-1": 131, "symmetry": "A″ (∥ b)", "relative_intensity": 13, "raman_active": true, "kinetic_energy": "Zr 64%, V 21%"}, {"frequency_cm-1": 199, "symmetry": "A′ (⊥ b)", "relative_intensity": 0, "raman_active": true, "kinetic_energy": "O 50%, V 44%"}, {"frequency_cm-1": 208, "symmetry": "A″ (∥ b)", "relative_intensity": 0, "raman_active": true, "kinetic_energy": "O 95%"}, {"frequency_cm-1": 233, "symmetry": "A′ (⊥ b)", "relative_intensity": 46, "raman_active": true, "kinetic_energy": "Zr 51%, O 38%"}, {"frequency_cm-1": 247, "symmetry": "A″ (∥ b)", "relative_intensity": 0, "raman_active": true, "kinetic_energy": "V 85%"}, {"frequency_cm-1": 252, "symmetry": "A′ (⊥ b)", "relative_intensity": 13, "raman_active": true, "kinetic_energy": "O 83%"}, {"frequency_cm-1": 271, "symmetry": "A″ (∥ b)", "relative_intensity": 1, "raman_active": true, "kinetic_energy": "O 88%"}, {"frequency_cm-1": 282, "symmetry": "A′ (⊥ b)", "relative_intensity": 22, "raman_active": true, "kinetic_energy": "O 68%, V 23%"}, {"frequency_cm-1": 333, "symmetry": "A′ (⊥ b)", "relative_intensity": 21, "raman_active": true, "kinetic_energy": "O 68%, V 21%"}, {"frequency_cm-1": 345, "symmetry": "A′ (⊥ b)", "relative_intensity": 16, "raman_active": true, "kinetic_energy": "O 69%, V 26%"}, {"frequency_cm-1": 376, "symmetry": "A″ (∥ b)", "relative_intensity": 57, "raman_active": true, "kinetic_energy": "O 82%, V 17%"}, {"frequency_cm-1": 381, "symmetry": "A′ (⊥ b)", "relative_intensity": 8, "raman_active": true, "kinetic_energy": "O 69%, V 30%"}, {"frequency_cm-1": 419, "symmetry": "A′ (⊥ b)", "relative_intensity": 23, "raman_active": true, "kinetic_energy": "O 68%, V 31%"}, {"frequency_cm-1": 467, "symmetry": "A′ (⊥ b)", "relative_intensity": 39, "raman_active": true, "kinetic_energy": "O 56%, V 40%", "motion": "stretches V–O"}, {"frequency_cm-1": 490, "symmetry": "A″ (∥ b)", "relative_intensity": 53, "raman_active": true, "kinetic_energy": "O 88%"}, {"frequency_cm-1": 503, "symmetry": "A′ (⊥ b)", "relative_intensity": 4, "raman_active": true, "kinetic_energy": "O 75%, V 25%"}, {"frequency_cm-1": 508, "symmetry": "A′ (⊥ b)", "relative_intensity": 16, "raman_active": true, "kinetic_energy": "O 87%", "motion": "stretches V–O"}, {"frequency_cm-1": 584, "symmetry": "A′ (⊥ b)", "relative_intensity": 100, "raman_active": true, "kinetic_energy": "O 86%", "motion": "stretches V–O"}, {"frequency_cm-1": 586, "symmetry": "A″ (∥ b)", "relative_intensity": 65, "raman_active": true, "kinetic_energy": "O 88%", "motion": "stretches V–O"}, {"frequency_cm-1": 696, "symmetry": "A′ (⊥ b)", "relative_intensity": 17, "raman_active": true, "kinetic_energy": "O 85%", "motion": "stretches V–O"}, {"frequency_cm-1": 705, "symmetry": "A″ (∥ b)", "relative_intensity": 0, "raman_active": true, "kinetic_energy": "O 97%", "motion": "stretches V–O"}, {"frequency_cm-1": 710, "symmetry": "A′ (⊥ b)", "relative_intensity": 59, "raman_active": true, "kinetic_energy": "O 92%", "motion": "stretches V–O"}, {"frequency_cm-1": 820, "symmetry": "A′ (⊥ b)", "relative_intensity": 2, "raman_active": true, "kinetic_energy": "O 94%", "motion": "stretches V–O"}]}, "structure": {"cell": {"a": 9.677, "b": 3.642, "c": 6.553, "beta": 118.35}, "sites": [["Zr", "2a", 0, 0, 0], ["V", "2a", 0.165, 0, 0.6087], ["V", "2a", 0.8012, 0, 0.3581], ["O", "2a", 0.0132, 0, 0.6849], ["O", "2a", 0.2367, 0, 0.3525], ["O", "2a", 0.3469, 0, 0.8836], ["O", "2a", 0.6303, 0, 0.0659], ["O", "2a", 0.7109, 0, 0.5765], ["O", "2a", 0.9512, 0, 0.278]], "relaxed_in": "r²SCAN+U (U = 1 eV on V)", "starting_structure": "a calculated one from the Alexandria database"}, "ground_state": {"method": "r²SCAN+U", "program": "dft", "energy_above_hull_meV_per_atom": 63, "magnetic_order": "antiferromagnetic"}, "notes_on_the_results": {"notes": ["The Born charges, as means over directions and each element's atoms, are 6.15 for Zr, 4.89 for V and −2.65 for O. A line's dipole needn't follow from the mean Born charges, since their principal values run from 3.96 to 6.03 for V and from −5.32 to −0.86 for O."]}, "run_times": {"this_property": ["r²SCAN+U finite-difference Γ-point phonons with their ground state (18 atoms, 120 k-points, spin-polarised): 68 min on 16 vCPUs (AMD EPYC).", "r²SCAN+U single point with Berry-phase polarisation, 55 runs (18 atoms, 210 k-points, spin-polarised): 1.9 to 3.5 min each on 16 vCPUs (AMD EPYC), summing to 2.6 h.", "HSE06 single point (18 atoms, 45 k-points, spin-polarised): 8.1 min on 16 vCPUs (AMD EPYC).", "HSE06 DFPT permittivity and Born charges with their ground state (18 atoms, 45 k-points, spin-polarised): 29 min on 32 vCPUs (AMD EPYC).", "Together these used 77 vCPU-hours."]}}